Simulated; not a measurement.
{"defect": "Hf in place of Si", "place": "0.4 Å into the amorphous HfO₂ from interface 2, the lower (001) face of Si under HfO₂", "stack": "HfO₂ on Si(001)", "series": ["Hf on the Si site of Si in a stack of HfO₂ on Si(001), by its depth at interface 2, the lower (001) face of Si under HfO₂"], "model": "The clean cell has 237 atoms and is 10.9 × 10.9 Å in the plane. It repeats 17 Å of Si and 14 Å of amorphous HfO₂, with no vacuum. The cell is a periodic stack of 17 Å of Si(001), at its own r²SCAN lattice in the plane, and 14 Å of amorphous HfO₂, of about 10.0 g/cm³. The channel's two faces have 24 Si–O and 4 Si–H bonds, and 2 Si–Si between their own atoms. The film has just enough oxygen to close every shell. The learned potentials NEP89 and PET-MAD melted the film and cooled it over about 160 ps, with restraints that kept the faces' chosen bonds, the layers and a small dipole, and kept it from crystallising. It was chosen from several such quenches for a clean gap and a weak field in the channel, in r²SCAN. r²SCAN made and undid 24 defects in it, to let it settle, and relaxed its atoms and its period. A real interface has many local structures, and this is only one model.", "method": "Plane-wave PAW DFT in our DFT code, with waves that fade out about a cutoff of 510 eV and end at 561, the one k-point (¼, ¼, ¼) and 0.01 eV of Gaussian smearing. The meta-GGA r²SCAN and the screened hybrid HSE06 each relaxed all the atoms, at a fixed lattice. The learned potential PET-MAD, which knows no charge, relaxed 50 starts near this site and proposed 20 forms. Rough neutral single points, and then the relaxed states' orbitals, suggested which charges could be stable with the Fermi level between about -1.6 and 2.7 eV on HSE06's scale below. No charge past ±4 was tried, nor past ±2 in a cell that differs from the clean one only by an O atom or an added H. r²SCAN relaxed the likeliest forms, and some that were built by rule, with the charge +2, +1, 0, −1 or −2. In each charge that it held, it also relaxed any new form among the lowest two that another learned potential found from those forms and 32 or more distortions. That search had two rounds, whose starts and forms are counted together, repeats included. The second had more and other distortions, and handed up to twice as many forms to r²SCAN. HSE06 relaxed the lowest of them and further starts, with the charge +2, +1, 0, −1 or −2. Each charge's lowest state was then solved again, in every functional, with a free spin and a search for lower electronic states. A charge counts only if it stays at the defect. Its periodic images are removed by this study's own solution of Komsa and Pasquarello's model, with a Gaussian charge and a fitted dipole between layers of calculated permittivity, lined up at the far atoms. As a check, HSE06 relaxed each state again in a cell of twice the area, without that search. A layer's band edges are calculated apart, in the same functional on a k-mesh, and lined up by the potential at its inner atoms. They are the bulk material's, and lack a thin layer's confinement, though a monolayer's are those of the lone sheet. A crystal's have r²SCAN's shift from spin–orbit coupling, which nothing else has, and a glass's lie in the tails of its bands. No energy has vibrations or temperature.", "known_errors": "Against 10 measured levels of dangling bonds at Si and SiC under SiO₂, HSE06 was 0.58 eV off on average (28% of the gap). That failed our check, as it did no better between like cases than predicting no change. On Si its +1/0 levels were on average 0.31 eV too low (28%), and its 0/−1 levels 0.13 eV too high (12%). On SiC those of a C adatom over a second-layer C, which may not be the measured centre, were 2.01 eV too high (62%). Against 46 measured levels of main-group defects in bulk crystals, placed in the middle of such stacks' channels, HSE06 gave a value for 43, and was 0.13 eV off on average (7% of the gap). That missed our marks, but beat predicting no change between like cases. Against 24 measured levels of transition metals placed likewise, HSE06 was 0.18 eV off on average (13% of the gap). That passed our check. Against 9 measured levels in insulators, which are less surely assigned, HSE06 gave a value for 7, and was 0.54 eV off on average (8% of the insulator's calculated gap), mostly too low. That missed our marks, but beat predicting no change between like cases. Against 36 measured valence offsets at insulators, HSE06 was 0.73 eV off on average (36% of their size), mostly too low. That missed our marks, but beat predicting no change between like cases. HSE06's isotropic hyperfine couplings were a median of 22% from 9 measured ones. That missed our marks, but beat predicting no change between like cases. This stack's HSE06 barrier for holes from Si into amorphous HfO₂, as a mean over its interfaces, is 0.20 eV (8%) under the median of 6 laboratories' measurements, which span 0.6 eV. This stack's HSE06 barrier for electrons from the valence edge of Si into amorphous HfO₂, as a mean over its interfaces, is 0.07 eV (2%) under one laboratory's measurement. A 4×4 k-mesh moved r²SCAN's formation energies of seven defects by up to 0.03 eV (about 1%) in a stack on Si that is 12 Å wide, and a Si vacancy's by 0.18 eV (about 5%) in one of 11 Å. The search for forms had one round unless the method says two, and it can miss a lower one, above all in a glass. After one round, a harder search put some charge over 0.1 eV lower in r²SCAN in 18 of 70 random defects, by 0.55 eV on average (19% of those formation energies) and up to 1.3. After two, a third round did so in 8 of 50 others, by 0.47 eV on average (23% of those formation energies) and up to 1.0. A state with fewer than two unpaired electrons had our DFT code's light search for lower electronic states, and its standard one lowered none of 180 such states. In 139 defects, VASP's r²SCAN levels on the same structures differed by 0.02 eV on average (0.8% of the first layer's HSE06 gap).", "notes": ["In HSE06 these atoms have left their sites in the clean stack, by up to 2.2 Å: in charge +2, +1, 0 and −1, Hf238. The energies and levels of such a charge include that rearrangement.", "A cell of twice the area moves HSE06's energy of charge +2 by -0.18 eV, so the values aren't converged to better than that.", "The defect may have further levels in its own layer's wider gap, since a charge whose orbital lies in the bands of Si can't be kept on it here.", "A level within about 1 eV of an edge of amorphous HfO₂ may be that of a carrier which the glass traps by itself, beside the defect.", "At a level outside the gap of Si, one of the two charges would in time give its carrier to those bands. It stays at the defect here, since this thin cell's gap is wider or its own atoms hold it."], "conventions": "Edges, levels and orbitals count from each functional's own valence edge of Si, where that layer comes nearest to the defect. A formation energy has the Fermi level there, and exchanges atoms with hcp Hf and Si. A solid element has its r²SCAN structure, a dense k-mesh, and no spin unless it's Cr, Mn, Fe, Co or Ni. A hybrid's energy for a metal is a doubtful zero, as the program often warned there of an unstable state, and its search lowered Co and Ni by 0.1 to 0.3 eV an atom. Atoms keep their numbers in the clean stack. The near atoms' places count from the defect's centre, with z across the layers. Each is at its periodic image nearest that, so a bond may cross the cell's edge. An IAO charge is an atom's charge in our DFT code's intrinsic atomic orbitals. A distortion includes any shift of whole layers against each other, which so small a cell can exaggerate.", "the_site_in_the_clean_stack_in_HSE06": {"atoms": [{"atom": "Si8", "bonds_angstrom": ["O 1.615", "O 1.704", "Si 2.386", "Si 2.398"], "bond_angles_degrees": [94.0, 103.8, 107.3, 110.6, 117.1, 123.1], "iao_charge": 1.04}]}, "band_edges_eV": {"HSE06": {"Si": {"valence": 0.0, "conduction": 1.13}, "amorphous HfO₂": {"valence": -2.85, "conduction": 2.7}}, "HISS": {"Si": {"valence": 0.0, "conduction": 1.41}, "amorphous HfO₂": {"valence": -3.22, "conduction": 3.14}}, "TASK": {"Si": {"valence": 0.0, "conduction": 1.0}, "amorphous HfO₂": {"valence": -2.6, "conduction": 2.72}}, "r²SCAN": {"Si": {"valence": 0.0, "conduction": 0.76}, "amorphous HfO₂": {"valence": -2.33, "conduction": 2.12}}, "G₀W₀ from HSE06, in the bulk crystal, on HSE06's scale, with no like correction to the defect's levels": {"known_error": "G₀W₀'s edges aren't shown to be better than the hybrids'. It has no vertex terms or vibrations, its gap of Si is 1.41 eV, or 26% over the 1.12 measured at room temperature, and a start from r²SCAN made seven crystals' gaps 6 to 15% narrower.", "Si": {"valence": -0.55, "conduction": 0.86}}}, "lowest held charges as the Fermi level rises through the gap of Si": {"HSE06": ["+1", "0"], "HISS": ["+2", "+1", "0"], "TASK": ["+1", "0"], "r²SCAN": ["+1", "0"]}, "charge_transition_levels": [{"charges": "+2/+1", "eV": {"HSE06": -0.03, "HISS": 0.01, "TASK": -0.23, "r²SCAN": -0.19}, "against Si": {"under the valence edge": ["HSE06", "TASK", "r²SCAN"], "in the gap": ["HISS"]}, "in_HSE06": {"both_charges_can_be_the_lowest": true, "mass_weighted_distortion_angstrom_root_u": 2.7, "that without the shift of the whole Si against the rest": 2.2, "from the edges of Si, eV": {"over_valence": -0.03, "under_conduction": 1.16}, "from the edges of amorphous HfO₂, eV": {"over_valence": 2.82, "under_conduction": 2.73}, "at the fixed atoms of charge +2": {"relaxation_energy_eV": 0.21}, "eV in a cell of twice the area": 0.11}}, {"charges": "+1/0", "eV": {"HSE06": 0.4, "HISS": 0.66, "TASK": 0.15, "r²SCAN": 0.21}, "against Si": {"in the gap": ["HSE06", "HISS", "TASK", "r²SCAN"]}, "in_HSE06": {"both_charges_can_be_the_lowest": true, "mass_weighted_distortion_angstrom_root_u": 5.3, "that without the shift of the whole Si against the rest": 4.2, "note": "The two charges differ in their bonds, so the distortion and any relaxation energy include that rebonding, which may have a barrier.", "from the edges of Si, eV": {"over_valence": 0.4, "under_conduction": 0.73}, "from the edges of amorphous HfO₂, eV": {"over_valence": 3.25, "under_conduction": 2.3}, "at the fixed atoms of charge 0": {"relaxation_energy_eV": 0.32}, "eV in a cell of twice the area": 0.53}}, {"charges": "0/−1", "eV": {"HSE06": 1.7, "HISS": 1.88, "TASK": 1.44, "r²SCAN": 1.42}, "against Si": {"over the conduction edge": ["HSE06", "HISS", "TASK", "r²SCAN"]}, "in_HSE06": {"both_charges_can_be_the_lowest": true, "mass_weighted_distortion_angstrom_root_u": 17.8, "note": "The two charges differ in their bonds, so the distortion and any relaxation energy include that rebonding, which may have a barrier.", "from the edges of Si, eV": {"over_valence": 1.7, "under_conduction": -0.57}, "from the edges of amorphous HfO₂, eV": {"over_valence": 4.55, "under_conduction": 1.0}, "at the fixed atoms of charge −1": {"relaxation_energy_eV": 0.63}, "eV in a cell of twice the area": 1.62}}], "U = E(q+1) + E(q−1) − 2E(q), in eV, by q": {"+1": {"HSE06": 0.43, "HISS": 0.64, "TASK": 0.38, "r²SCAN": 0.4}, "0": {"HSE06": 1.3, "HISS": 1.23, "TASK": 1.29, "r²SCAN": 1.21}}, "charge_states": [{"charge": "+2", "formation_energy_eV": {"HSE06": -0.74, "HISS": -0.91, "r²SCAN": -0.6}, "in_HSE06": {"net_spin_moment_mu_B": 0, "atoms": [{"atom": "Hf238", "bonds_angstrom": {"O126": 1.83, "O137": 2.01, "O121": 2.087, "O125": 2.186, "Si15": 2.889}, "iao_charge": 1.4}, {"atom": "O137", "bonds_angstrom": {"Hf238": 2.01, "Hf147": 2.205, "Hf174": 2.26}, "bond_angles_degrees": [98.3, 101.3, 154.3], "iao_charge": -0.8, "iao_charge_in_the_clean_stack": -0.82}, {"atom": "Hf217", "bonds_angstrom": {"O159": 1.984, "O127": 2.055, "O151": 2.057, "O187": 2.079, "O225": 2.191, "O128": 2.236}, "iao_charge": 1.56, "iao_charge_in_the_clean_stack": 1.56}], "new_bonds_angstrom": {"Si15–Hf238": 2.89, "O121–Hf238": 2.09, "O125–Hf238": 2.19, "O126–Hf238": 1.83, "O128–Hf217": 2.24, "O137–Hf238": 2.01, "Hf179–O181": 2.52}, "broken_bonds_angstrom": {"O137–Hf217": 3.44}, "largest_move_of_a_host_atom_angstrom": {"within 5 Å": 0.81, "beyond": 0.57}, "localised_orbitals": [{"eV": 0.23, "spin": "both", "filling": 0.0, "share_on_the_near_atoms": 0.53, "largest_shares": {"Si16": 0.26, "Si15": 0.1, "Si7": 0.08, "Si1": 0.05}}], "included_correction_for_periodic_images_eV": 0.11, "near_atoms_angstrom": {"Hf238": [-0.04, -0.24, -0.18], "O126": [-0.15, 1.37, -1.05], "O121": [1.98, -0.78, -0.21], "O137": [0.01, -1.34, -1.86], "O125": [-2.08, -1.0, -0.33], "Si15": [-1.15, 0.28, 2.44], "Si7": [-2.23, -1.58, 1.25], "Si3": [2.72, -1.43, 1.15], "Hf147": [-2.12, -1.16, -2.41], "Hf174": [2.23, -1.39, -2.29], "O116": [-2.0, 2.87, -0.06], "Hf153": [-1.58, 2.47, -2.02], "Si16": [1.07, 2.6, 2.25], "O204": [-1.78, 0.65, -3.12], "Si14": [1.13, -2.64, 2.36], "Si6": [-0.72, -3.49, 1.16], "H124": [-0.51, -3.71, -0.34], "O187": [1.62, -2.56, -3.88], "O151": [-1.85, -1.93, -4.27], "O225": [-0.85, -4.33, -3.45], "Hf217": [-0.15, -2.88, -4.94], "O127": [0.83, -1.62, -6.23], "O159": [0.12, -4.69, -5.7], "O128": [-1.53, -2.79, -6.69]}}, "change of HSE06's formation energy in a cell of twice the area, eV": -0.18, "higher_forms_without_the_electronic_search": {"r²SCAN": [{"eV_higher": 0.33, "net_spin_moment_mu_B": 0, "new_bonds_angstrom": {"Si16–Hf238": 2.88, "O116–Hf238": 1.98, "O119–Hf238": 2.14, "O126–Hf238": 1.87, "O152–Hf238": 2.07, "Hf179–O181": 2.39, "O230–Hf238": 2.79}, "broken_bonds_angstrom": {"O116–Hf153": 3.03, "Hf153–O230": 3.08, "O158–Hf215": 3.13}}]}}, {"charge": "+1", "formation_energy_eV": {"HSE06": -0.77, "HISS": -0.89, "r²SCAN": -0.79}, "in_HSE06": {"net_spin_moment_mu_B": 1, "atoms": [{"atom": "Hf238", "bonds_angstrom": {"O126": 1.836, "O137": 2.054, "O121": 2.095, "O125": 2.209, "Si15": 2.807}, "iao_charge": 1.4}, {"atom": "Si16", "bonds_angstrom": {"Si19": 2.349, "Si22": 2.364, "Si1": 2.388}, "bond_angles_degrees": [101.7, 107.5, 114.7], "iao_charge": -0.13, "iao_charge_in_the_clean_stack": -0.18}, {"atom": "O137", "bonds_angstrom": {"Hf238": 2.054, "Hf147": 2.181, "Hf174": 2.238}, "bond_angles_degrees": [98.2, 101.3, 154.1], "iao_charge": -0.82, "iao_charge_in_the_clean_stack": -0.82}, {"atom": "Hf217", "bonds_angstrom": {"O159": 1.986, "O151": 2.047, "O127": 2.06, "O187": 2.066, "O225": 2.195, "O128": 2.25}, "iao_charge": 1.55, "iao_charge_in_the_clean_stack": 1.56}], "new_bonds_angstrom": {"Si15–Hf238": 2.81, "O121–Hf238": 2.09, "O125–Hf238": 2.21, "O126–Hf238": 1.84, "O128–Hf217": 2.25, "O137–Hf238": 2.05, "Hf179–O181": 2.44}, "broken_bonds_angstrom": {"O137–Hf217": 3.45}, "largest_move_of_a_host_atom_angstrom": {"within 5 Å": 0.84, "beyond": 0.55}, "hirshfeld_spins": {"Si16": 0.41, "Hf238": 0.07, "Si15": 0.06}, "hyperfine_couplings_MHz": [{"atom": "Si16", "isotope": "Si-29", "isotropic": -286.4, "principal_values": [-386.8, -237.4, -234.9]}, {"atom": "Si15", "isotope": "Si-29", "isotropic": -100.3, "principal_values": [-112.6, -96.4, -91.9]}, {"atom": "Si7", "isotope": "Si-29", "isotropic": -75.7, "principal_values": [-88.7, -70.4, -68.0]}, {"atom": "Si9", "isotope": "Si-29", "isotropic": -53.9, "principal_values": [-61.7, -50.9, -49.1]}], "localised_orbitals": [{"eV": 0.84, "spin": "down", "filling": 0.0, "share_on_the_near_atoms": 0.55, "largest_shares": {"Si16": 0.32, "Si15": 0.07, "Si7": 0.06, "Hf238": 0.05}}], "included_correction_for_periodic_images_eV": -0.03, "near_atoms_angstrom": {"Hf238": [-0.04, -0.19, -0.12], "O126": [-0.16, 1.38, -1.07], "O121": [1.97, -0.76, -0.19], "O137": [0.01, -1.32, -1.83], "O125": [-2.09, -1.0, -0.32], "Si15": [-1.25, 0.14, 2.39], "Si7": [-2.29, -1.65, 1.25], "Si3": [2.71, -1.43, 1.16], "Hf147": [-2.1, -1.16, -2.38], "Hf174": [2.2, -1.36, -2.27], "O116": [-2.04, 2.85, -0.07], "Hf153": [-1.61, 2.46, -2.01], "Si16": [1.14, 2.65, 2.17], "O204": [-1.8, 0.66, -3.11], "Si14": [1.11, -2.66, 2.34], "Si6": [-0.75, -3.52, 1.13], "H124": [-0.55, -3.77, -0.37], "Si19": [2.48, 1.44, 3.67], "Si1": [2.79, 3.71, 0.81], "O187": [1.6, -2.53, -3.88], "O151": [-1.84, -1.92, -4.25], "Si22": [-0.21, 4.12, 3.43], "O225": [-0.85, -4.33, -3.43], "Hf217": [-0.15, -2.87, -4.92], "O127": [0.82, -1.61, -6.22], "O159": [0.11, -4.68, -5.69], "O128": [-1.53, -2.77, -6.69]}}, "change of HSE06's formation energy in a cell of twice the area, eV": -0.05, "higher_forms_without_the_electronic_search": {"r²SCAN": [{"eV_higher": 0.66, "net_spin_moment_mu_B": 1, "new_bonds_angstrom": {"Si15–Hf238": 2.76, "Si16–Hf238": 2.98, "O121–Hf238": 2.11, "O125–Hf238": 2.15, "O126–Hf238": 1.83, "Hf179–O181": 2.33}, "broken_bonds_angstrom": {"O158–Hf215": 3.26}}, {"eV_higher": 0.69, "net_spin_moment_mu_B": 1, "new_bonds_angstrom": {"Si15–Hf238": 2.78, "Si16–Hf238": 2.85, "O116–Hf238": 1.97, "O125–Hf238": 2.22, "O126–Hf238": 1.85, "Hf179–O181": 2.51}, "broken_bonds_angstrom": {"O158–Hf215": 3.35}}]}}, {"charge": "0", "formation_energy_eV": {"HSE06": -0.37, "HISS": -0.24, "r²SCAN": -0.58}, "in_HSE06": {"net_spin_moment_mu_B": 0, "atoms": [{"atom": "Hf238", "bonds_angstrom": {"O126": 1.846, "O121": 2.118, "O137": 2.16, "O125": 2.288, "Si15": 2.755, "Si16": 3.258}, "iao_charge": 1.35}, {"atom": "O137", "bonds_angstrom": {"Hf147": 2.15, "Hf238": 2.16, "Hf174": 2.175}, "bond_angles_degrees": [99.2, 102.2, 152.6], "iao_charge": -0.83, "iao_charge_in_the_clean_stack": -0.82}, {"atom": "Hf217", "bonds_angstrom": {"O159": 1.992, "O151": 2.036, "O187": 2.042, "O127": 2.065, "O225": 2.2, "O128": 2.258}, "iao_charge": 1.54, "iao_charge_in_the_clean_stack": 1.56}], "new_bonds_angstrom": {"Si15–Hf238": 2.76, "Si16–Hf238": 3.26, "O121–Hf238": 2.12, "O125–Hf238": 2.29, "O126–Hf238": 1.85, "O128–Hf217": 2.26, "O137–Hf238": 2.16, "Hf179–O181": 2.35}, "broken_bonds_angstrom": {"O137–Hf217": 3.53}, "largest_move_of_a_host_atom_angstrom": {"within 5 Å": 0.95, "beyond": 0.53}, "localised_orbitals": [{"eV": 0.16, "spin": "both", "filling": 1.0, "share_on_the_near_atoms": 0.53, "largest_shares": {"Si16": 0.18, "Si15": 0.13, "Hf238": 0.09, "Si7": 0.07}}], "included_correction_for_periodic_images_eV": -0.11, "near_atoms_angstrom": {"Hf238": [0.0, 0.0, 0.0], "O126": [-0.18, 1.44, -1.14], "O121": [1.98, -0.72, -0.16], "O137": [0.04, -1.24, -1.77], "O125": [-2.07, -0.94, -0.27], "Si15": [-1.34, 0.05, 2.4], "Si7": [-2.31, -1.69, 1.24], "Si16": [1.08, 2.38, 1.94], "Hf147": [-2.03, -1.13, -2.32], "Si3": [2.72, -1.43, 1.17], "Hf174": [2.17, -1.3, -2.23], "O116": [-2.08, 2.83, -0.07], "Hf153": [-1.63, 2.49, -2.01], "O204": [-1.82, 0.68, -3.12], "Si14": [1.1, -2.68, 2.32], "Si6": [-0.76, -3.55, 1.1], "H124": [-0.55, -3.8, -0.4], "O187": [1.56, -2.45, -3.86], "O151": [-1.82, -1.89, -4.22], "O225": [-0.85, -4.31, -3.42], "Hf217": [-0.15, -2.84, -4.91], "O127": [0.82, -1.58, -6.22], "O159": [0.1, -4.65, -5.69], "O128": [-1.54, -2.74, -6.68]}}, "change of HSE06's formation energy in a cell of twice the area, eV": 0.08, "higher_forms_without_the_electronic_search": {"HSE06": [{"eV_higher": 0.14, "net_spin_moment_mu_B": 0, "new_bonds_angstrom": {"Si15–Hf238": 2.7, "Si16–Hf238": 2.9, "O121–Hf238": 2.12, "O125–Hf238": 2.22, "O126–Hf238": 1.84, "Hf179–O181": 2.29}, "broken_bonds_angstrom": {"O158–Hf215": 3.24}}], "r²SCAN": [{"eV_higher": 0.2, "net_spin_moment_mu_B": 0, "new_bonds_angstrom": {"Si15–Hf238": 2.7, "Si16–Hf238": 2.9, "O121–Hf238": 2.12, "O125–Hf238": 2.22, "O126–Hf238": 1.84, "Hf179–O181": 2.3}, "broken_bonds_angstrom": {"O158–Hf215": 3.2}}, {"eV_higher": 0.3, "net_spin_moment_mu_B": 0, "new_bonds_angstrom": {"Si15–Hf238": 2.66, "Si16–Hf238": 2.8, "O116–Hf238": 1.98, "O125–Hf238": 2.32, "O126–Hf238": 1.89, "Hf179–O181": 2.45}, "broken_bonds_angstrom": {"O158–Hf215": 3.28}}, {"eV_higher": 0.48, "net_spin_moment_mu_B": 0, "new_bonds_angstrom": {"Si15–Hf238": 2.68, "Si16–Hf238": 2.71, "O121–Hf238": 2.11, "O126–Hf238": 1.83, "Hf179–O181": 2.43}}, {"eV_higher": 0.78, "net_spin_moment_mu_B": 0, "new_bonds_angstrom": {"Si16–Hf238": 2.67, "O116–Hf238": 2.06, "O119–Hf238": 2.17, "O126–Hf238": 1.86, "O152–Hf238": 2.24, "Hf179–O181": 2.34}, "broken_bonds_angstrom": {"Hf153–O230": 3.13}}, {"eV_higher": 0.88, "net_spin_moment_mu_B": 0, "new_bonds_angstrom": {"Si15–Hf238": 2.67, "Si16–Hf238": 2.9, "O116–Hf169": 2.39, "O121–Hf238": 2.16, "O125–Hf238": 2.22, "O126–Hf238": 1.84, "Hf179–O181": 2.28}, "broken_bonds_angstrom": {"O123–Hf169": 3.42, "O158–Hf215": 3.14}}]}}, {"charge": "−1", "formation_energy_eV": {"HSE06": 1.33, "HISS": 1.65, "r²SCAN": 0.84}, "in_HSE06": {"net_spin_moment_mu_B": 1, "atoms": [{"atom": "Hf238", "bonds_angstrom": {"O126": 1.855, "O121": 2.126, "Si15": 2.659, "Si16": 2.711}, "bond_angles_degrees": [84.7, 101.9, 109.8, 114.8, 121.3, 124.5], "iao_charge": 1.07}], "new_bonds_angstrom": {"Si15–Hf238": 2.66, "Si16–Hf238": 2.71, "O121–Hf238": 2.13, "O126–Hf238": 1.85, "Hf179–O181": 2.38}, "largest_move_of_a_host_atom_angstrom": {"within 5 Å": 0.49, "beyond": 0.39}, "hirshfeld_spins": {"Hf238": 0.43}, "hyperfine_couplings_MHz": [{"atom": "Hf238", "isotope": "Hf-177", "isotropic": 326.2, "principal_values": [315.6, 323.6, 339.4]}, {"atom": "Si23", "isotope": "Si-29", "isotropic": -78.9, "principal_values": [-86.2, -75.8, -74.8]}, {"atom": "Si3", "isotope": "Si-29", "isotropic": -35.1, "principal_values": [-37.7, -34.0, -33.5]}, {"atom": "Si7", "isotope": "Si-29", "isotropic": -21.4, "principal_values": [-25.3, -20.1, -18.8]}], "localised_orbitals": [{"eV": 1.08, "spin": "up", "filling": 1.0, "share_on_the_near_atoms": 0.66, "largest_shares": {"Hf238": 0.35, "Si15": 0.07}}], "included_correction_for_periodic_images_eV": -0.01, "near_atoms_angstrom": {"Hf238": [0.51, 0.59, 0.46], "O126": [-0.3, 1.08, -1.14], "O121": [1.97, -0.81, -0.2], "Si15": [-1.35, 0.09, 2.28], "O125": [-2.4, -1.29, -0.43], "O137": [0.06, -1.74, -2.46], "Si7": [-2.3, -1.7, 1.15], "Hf147": [-1.94, -1.19, -2.35], "Si3": [2.74, -1.51, 1.15], "O116": [-1.99, 2.78, -0.04], "Hf153": [-1.63, 2.38, -2.0], "Hf174": [2.35, -1.4, -2.23], "Si16": [1.17, 2.67, 2.07], "O204": [-1.82, 0.63, -3.17], "Si14": [1.12, -2.7, 2.31], "Si6": [-0.73, -3.54, 1.11], "H124": [-0.51, -3.83, -0.38]}}, "change of HSE06's formation energy in a cell of twice the area, eV": 0.0}], "to_add_to_HSE06's_formation_energies_eV": {"with Hf from amorphous HfO₂ that is in equilibrium with the element O": 10.39}, "charges_tried_and_not_held": {"HSE06": {"−2": "an electron lay in the stack's own empty states, wholly or in part"}, "r²SCAN": {"−2": "an electron lay in the stack's own empty states, wholly or in part"}}, "agreement_of_the_functionals": {"formation_energies_of_one_sign": "4 of 4"}, "run_times": ["r²SCAN relaxation in our DFT code (237 atoms): 120 s on 16 vCPUs (AMD EPYC).", "search of the defect's forms with the learned potential PET-MAD, 2 runs (237 atoms): 403 to 442 s each on 16 vCPUs (AMD EPYC).", "r²SCAN single point with a search for lower states in our DFT code (237 atoms): 243 s on 16 vCPUs (AMD EPYC).", "r²SCAN rough single points on the proposed forms in our DFT code, 5 runs (237 atoms): 54 to 223 s each on 16 vCPUs (AMD EPYC 9755, Intel Xeon 6975P-C).", "r²SCAN relaxation in our DFT code, 29 runs (237 atoms): 13 to 35 s each on one H100.", "relaxations with a learned potential, and not DFT, 8 runs (237 atoms): 4 to 12 s each on one shared H100.", "r²SCAN single point with a search for lower states in our DFT code, 7 runs (237 atoms): 16 to 36 s each on one H100.", "HSE06 relaxation in our DFT code (237 atoms): 712 s on 16 vCPUs (AMD EPYC).", "HSE06 single point with a search for lower states in our DFT code (237 atoms): 1,194 s on 32 vCPUs (AMD EPYC).", "HSE06 relaxation in our DFT code, 10 runs (237 to 474 atoms): 21 to 145 s each on one H100.", "HSE06 single point with a search for lower states in our DFT code, 9 runs (237 atoms): 52 to 70 s each on one H100.", "HISS single point with a search for lower states in our DFT code, 4 runs (237 atoms): 72 to 87 s each on one H100.", "HISS single point with a search for lower states in our DFT code (237 atoms): 1,365 s on 32 vCPUs (AMD EPYC).", "TASK single point with a search for lower states in our DFT code, 4 runs (237 atoms): 17 to 31 s each on one H100.", "TASK single point with a search for lower states in our DFT code (237 atoms): 240 s on 16 vCPUs (AMD EPYC).", "HSE06 relaxation in our DFT code (474 atoms): 61 s on one H200."]}